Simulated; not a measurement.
{"formula": "C10H12N2O5", "space_group": "P2_1", "property": "electric field gradients and quadrupole couplings", "method": {"name": "r²SCAN+rVV10", "program": "dft", "known_error": "In our tests on 74 crystals, 83 quadrupole couplings of various elements lay typically 10% from the measured ones, and within 25% four times in five, though small ones can be far off."}, "notes": ["The gradients are for atoms at rest. Vzz is the tensor's principal value of largest size. A coupling is the size of eQVzz/h, for the isotope's tabulated quadrupole moment Q (Stone, IAEA, INDC(NDS)-0833, 2021). A site's number counts its element's sites in the structure's order.", "Our tests had no ²H, and no ¹⁴N in a molecule. Where water or a CH₃, NH₃ or NH₄ group turns, a measured coupling is an average, and can be far smaller.", "The remaining notes are on the crystal's structure and ground state.", "In a crystal of molecules, the gap in r²SCAN+rVV10 was typically 35 to 45% narrower than by G₀W₀ in our tests."], "caution": "Some of these results are doubtful; see the notes after them.", "values": {"sites": {"C1": {"Vzz_1e21_V_per_m2": -4.25, "asymmetry": 0.73}, "C2": {"Vzz_1e21_V_per_m2": 3.86, "asymmetry": 0.11}, "C3": {"Vzz_1e21_V_per_m2": 3.62, "asymmetry": 0.37}, "C4": {"Vzz_1e21_V_per_m2": -1.05, "asymmetry": 0.94}, "C5": {"Vzz_1e21_V_per_m2": -1.51, "asymmetry": 0.85}, "C6": {"Vzz_1e21_V_per_m2": 2.13, "asymmetry": 0.91}, "C7": {"Vzz_1e21_V_per_m2": -3.18, "asymmetry": 0.61}, "C8": {"Vzz_1e21_V_per_m2": 0.7, "asymmetry": 0.65}, "C9": {"Vzz_1e21_V_per_m2": 3.52, "asymmetry": 0.37}, "C10": {"Vzz_1e21_V_per_m2": 3.21, "asymmetry": 0.85}, "H1": {"Vzz_1e21_V_per_m2": 2.6, "asymmetry": 0.04, "isotope": "2H", "quadrupole_coupling_size_MHz": 0.18, "highest_NQR_line_MHz": 0.137}, "H2": {"Vzz_1e21_V_per_m2": 2.7, "asymmetry": 0.06, "isotope": "2H", "quadrupole_coupling_size_MHz": 0.186, "highest_NQR_line_MHz": 0.143}, "H3": {"Vzz_1e21_V_per_m2": 2.63, "asymmetry": 0.09, "isotope": "2H", "quadrupole_coupling_size_MHz": 0.182, "highest_NQR_line_MHz": 0.141}, "H4": {"Vzz_1e21_V_per_m2": 2.61, "asymmetry": 0.02, "isotope": "2H", "quadrupole_coupling_size_MHz": 0.181, "highest_NQR_line_MHz": 0.136}, "H5": {"Vzz_1e21_V_per_m2": 2.67, "asymmetry": 0.02, "isotope": "2H", "quadrupole_coupling_size_MHz": 0.185, "highest_NQR_line_MHz": 0.139}, "H6": {"Vzz_1e21_V_per_m2": 2.61, "asymmetry": 0.03, "isotope": "2H", "quadrupole_coupling_size_MHz": 0.181, "highest_NQR_line_MHz": 0.137}, "H7": {"Vzz_1e21_V_per_m2": 3.19, "asymmetry": 0.17, "isotope": "2H", "quadrupole_coupling_size_MHz": 0.221, "highest_NQR_line_MHz": 0.175}, "H8": {"Vzz_1e21_V_per_m2": 3.55, "asymmetry": 0.17, "isotope": "2H", "quadrupole_coupling_size_MHz": 0.246, "highest_NQR_line_MHz": 0.195}, "H9": {"Vzz_1e21_V_per_m2": 2.83, "asymmetry": 0.18, "isotope": "2H", "quadrupole_coupling_size_MHz": 0.196, "highest_NQR_line_MHz": 0.156}, "H10": {"Vzz_1e21_V_per_m2": 2.68, "asymmetry": 0.09, "isotope": "2H", "quadrupole_coupling_size_MHz": 0.185, "highest_NQR_line_MHz": 0.143}, "H11": {"Vzz_1e21_V_per_m2": 2.95, "asymmetry": 0.1, "isotope": "2H", "quadrupole_coupling_size_MHz": 0.204, "highest_NQR_line_MHz": 0.158}, "H12": {"Vzz_1e21_V_per_m2": 2.73, "asymmetry": 0.07, "isotope": "2H", "quadrupole_coupling_size_MHz": 0.188, "highest_NQR_line_MHz": 0.144}, "O1": {"Vzz_1e21_V_per_m2": -18.4, "asymmetry": 0.81, "isotope": "17O", "quadrupole_coupling_size_MHz": 11.4, "highest_NQR_line_MHz": 3.1}, "O2": {"Vzz_1e21_V_per_m2": -13.3, "asymmetry": 0.47, "isotope": "17O", "quadrupole_coupling_size_MHz": 8.26, "highest_NQR_line_MHz": 2.38}, "O3": {"Vzz_1e21_V_per_m2": -16.5, "asymmetry": 0.83, "isotope": "17O", "quadrupole_coupling_size_MHz": 10.2, "highest_NQR_line_MHz": 2.77}, "O4": {"Vzz_1e21_V_per_m2": -16.1, "asymmetry": 0.95, "isotope": "17O", "quadrupole_coupling_size_MHz": 9.95, "highest_NQR_line_MHz": 2.65}, "O5": {"Vzz_1e21_V_per_m2": -14.3, "asymmetry": 0.44, "isotope": "17O", "quadrupole_coupling_size_MHz": 8.88, "highest_NQR_line_MHz": 2.57}, "N1": {"Vzz_1e21_V_per_m2": -7.49, "asymmetry": 0.08, "Vzz_axis": "at 89° to its shortest bond (to C)", "isotope": "14N", "quadrupole_coupling_size_MHz": 3.7, "highest_NQR_line_MHz": 2.85}, "N2": {"Vzz_1e21_V_per_m2": -6.09, "asymmetry": 0.46, "Vzz_axis": "at 90° to the line to its nearest atom, an H", "isotope": "14N", "quadrupole_coupling_size_MHz": 3.01, "highest_NQR_line_MHz": 2.6}}}, "structure": {"cell": {"a": 7.755, "b": 5.037, "c": 12.284, "beta": 103.57}, "sites": [["C", "2a", 0.0075, 0.0109, 0.2961], ["C", "2a", 0.0071, 0.32, 0.87], ["C", "2a", 0.1676, 0.7151, 0.2039], ["C", "2a", 0.1654, 0.1443, 0.8685], ["C", "2a", 0.1857, 0.8713, 0.3132], ["C", "2a", 0.1836, 0.3714, 0.5796], ["C", "2a", 0.2064, 0.1401, 0.7545], ["C", "2a", 0.3255, 0.9662, 0.7301], ["C", "2a", 0.3323, 0.2485, 0.9511], ["C", "2a", 0.3926, 1, 0.6318], ["H", "2a", -0.0072, 0.6912, 0.6552], ["H", "2a", -0.0027, 0.3586, 0.9558], ["H", "2a", 0.1609, 0.5008, 0.2162], ["H", "2a", 0.14, 0.941, 0.8914], ["H", "2a", 0.217, 0.7481, 0.3879], ["H", "2a", 0.2887, 1.0218, 0.318], ["H", "2a", 0.3142, 0.0904, 0.0954], ["H", "2a", 0.3358, 0.6014, 0.1202], ["H", "2a", 0.3734, 0.2596, 0.4984], ["H", "2a", 0.3616, 0.4476, 0.9248], ["H", "2a", 0.384, 0.8133, 0.789], ["H", "2a", 0.4437, 0.1196, 0.9471], ["O", "2a", 0.0376, 0.5694, 0.8198], ["O", "2a", 0.1148, 0.5391, 0.5117], ["O", "2a", 0.3145, 0.7684, 0.1552], ["O", "2a", 0.3115, 0.2688, 0.0623], ["O", "2a", 0.4885, 0.3633, 0.3914], ["N", "2a", 0.1339, 0.3362, 0.6803], ["N", "2a", 0.3183, 0.2094, 0.564]], "relaxed_in": "r²SCAN+rVV10", "starting_structure": "a measured one from the Crystallography Open Database"}, "ground_state": {"method": "r²SCAN+rVV10", "program": "dft", "energy_above_hull_meV_per_atom": 202, "magnetic_order": "none"}, "notes_on_the_results": {"notes": ["By Löwdin's projections, N1's p orbital along the axis of Vzz holds 1.54 electrons, and the two across it 1.19 each on average; N2's p orbital along the axis of Vzz holds 1.55 electrons, and the two across it 1.25 each on average. These counts move charge from anions to cations, so they compare only between sites with like neighbours, and to about 0.03 electron. In our tests such counts followed large changes of a gradient, but not always those of about 10%.", "Where the asymmetry is near 1, Vzz's sign and axis say little."]}, "run_times": {"this_property": ["r²SCAN+rVV10 single point with electric field gradients (58 atoms, 96 k-points): 31 s on 16 vCPUs (AMD EPYC).", "r²SCAN+rVV10 single point (58 atoms, 96 k-points): 46 s on 16 vCPUs (AMD EPYC).", "Together these used 21 vCPU-minutes."]}}